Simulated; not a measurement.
{"formula": "Cu3Ag", "space_group": "C2/m", "property": "optical response and colour of a metal", "method": {"name": "r²SCAN", "program": "dft", "known_error": "In our tests on 21 metals, its reflectance near 633 nm missed the measured one by 4 percentage points in the median, but by 19 to 28 in copper, TiN and AuAl₂, and in an earlier test by 38 in VN."}, "notes": ["The spectrum is that of independent particles, without local fields or spin–orbit coupling. The free electrons' damping isn't calculated, but taken as 0.1 eV. The transitions between bands are smeared by 0.1 eV, and their lifetimes, which would smooth peaks and dips, are left out.", "A reflectance is a flat surface's at normal incidence, and the colour is that of its mirror reflection in daylight. They and ε are means over polarisations. The film is free-standing and has that mean ε, and the sunlight is AM1.5G. The sphere is far smaller than the wavelength, and a value for a range is a mean over photon energy.", "r²SCAN puts the filled d bands of Cu and Ag too high, so any transitions from them begin too low, in a true metal by some tenths of an eV.", "The lowest plasmon is taken as the first energy at which ε₁ rises through zero with an ε₂ under 2, or under 5 if that zero is sharp."], "caution": "The crystal's structure or ground state is in some doubt; see the notes after the results.", "values": {"unscreened_plasma_energy_of_free_electrons_eV": 7.94, "least_unscreened_plasma_energy_over_polarisations_eV": 7.8, "polarisation_of_plasmon_and_onset": "none, as they are those of the mean ε", "lowest_plasmon_eV": null, "interband_onset_eV": null, "reflectance_percent": {"450 nm": 59, "550 nm": 67, "633 nm": 75, "650 nm": 77}, "permittivity_at_633_nm": {"ε1": -12, "ε2": 7.5}, "interband_ε2": {"0.5 eV": 50, "0.75 eV": 19, "1 eV": 7.2, "1.25 eV": 4.1, "1.5 eV": 2.8, "2 eV": 6.9, "3 eV": 6.2, "5 eV": 4.8}, "plasmonic_quality_−ε1/ε2_at_633_nm": 1.5, "colour_CIELAB": {"L*": 86, "a*": 2, "b*": 8, "C*": 8}, "sunlight_absorbed_by_an_opaque_piece_percent": 19, "daylight_through_a_10_nm_film_percent": 41, "width_of_hyperbolic_range_eV": 0.0, "absorption_of_a_small_sphere_in_water_um2_per_um3": {"400 to 700 nm": 28, "700 to 1350 nm": 1.4}, "mean_interband_ε2_from_800_to_2500_nm": 13}, "structure": {"cell": {"a": 9.378, "b": 2.723, "c": 8.761, "beta": 112.24}, "sites": [["Cu", "4i", 0.1068, 0, 0.1444], ["Cu", "4i", 0.1625, 0, 0.6979], ["Cu", "4i", 0.366, 0, 0.0799], ["Ag", "4i", 0.3963, 0, 0.5891]], "relaxed_in": "r²SCAN", "starting_structure": "a calculated one from the Open Quantum Materials Database"}, "ground_state": {"method": "r²SCAN", "program": "dft", "energy_above_hull_meV_per_atom": 75, "magnetic_order": "none"}, "notes_on_the_results": {"notes": ["The free electrons' plasma energy is 7.94 eV (8.2 at 18° from a, 7.8 at 40° from c and 7.8 along b). The mean ε₁ first rises through zero at 7.68 eV, but with an ε₂ of 2.5 that is too damped to count as a plasmon. With such a loss a zero counts only if its width is under a fifth of its energy, and this one's width is more than that energy. The mean ε has no plasmon up to 21 eV.", "Up to 8 eV, the mean ε₂ of the transitions between bands has a local peak of 7.5 at 2.3 eV. It is already over 1 at 0.3 eV, the lowest energy that is looked at, so no onset is given.", "At 633 nm, depending on the polarisation, the reflectance runs from 72 to 78%, a contrast of 7 points by the unrounded values.", "The absorption of a small sphere of it in water has no strong, clear peak between 0.5 and 5 eV, but rises to 93 μm² per μm³ by 5 eV. The sphere's plasmon needs ε₁ near −3.5 and a small ε₂.", "From 7.32 eV to 7.91 eV, ε₁ is negative for one polarisation and positive for another. But to count as hyperbolic it has to be larger in size than ε₂ in both, and no such range is 0.05 eV wide. Within that stretch it comes nearest at 7.68 eV, where ε is −0.15 + 2.5i nearly perpendicular to the bc plane and 0.15 + 2.5i along b.", "The remaining notes are on the crystal's structure and ground state.", "Another structure of this formula, one from OQMD in space group P4/nmm, lies 18 meV per atom below the crystal."]}, "run_times": {"this_property": ["r²SCAN single point with independent-particle optics (8 atoms, 735 k-points, 34 empty bands, k·p interpolation between the k-points): 1.7 h on 4 vCPUs (AMD EPYC)."]}}